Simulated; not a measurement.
{"formula": "Na2Mn(NH2)4", "space_group": "P2_1/c", "property": "band gap and magnetic moments under pressure", "method": {"name": "r²SCAN, from cells of slightly less and more volume with the shape and atoms relaxed, at 0 K", "program": "dft", "known_error": "In our tests of r²SCAN on nine mostly stiff crystals without moments, the gap's dE/d ln V was on average 1.0 eV from the measured one and its dE/dP 7 meV per GPa, though a soft crystal's error per GPa can be many times that, and those tests say nothing of a magnet's slopes."}, "notes": ["The remaining notes are on the crystal's structure and ground state.", "r²SCAN can choose the wrong magnetic order, or give one to a crystal that really has none."], "caution": "The crystal's structure or ground state is in some doubt; see the notes after the results.", "values": {"gap_slope_with_pressure_meV_per_GPa": 113, "gap_slope_with_log_volume_eV": -2.24, "least_direct_gap_slope_with_log_volume_eV": -2.24, "log_moment_slope_with_log_volume": 0.03, "hydrostatic_bulk_modulus_GPa": 19.9}, "structure": {"cell": {"a": 6.129, "b": 14.361, "c": 7.05, "beta": 115.91}, "sites": [["Na", "4e", 0.2183, 0.1488, 0.3626], ["Na", "4e", 0.2499, 0.5591, 0.0367], ["Mn", "4e", 0.261, 0.1165, 0.8386], ["N", "4e", 0.0065, 0.2126, 0.6437], ["N", "4e", 0.0695, 0.513, 0.2849], ["N", "4e", 0.4604, 0.16, 0.1532], ["N", "4e", 0.5048, 0.0861, 0.7021], ["H", "4e", -0.0025, 0.7483, 0.9827], ["H", "4e", 0.0525, 0.4967, 0.6544], ["H", "4e", 0.1654, 0.7191, 0.871], ["H", "4e", 0.1902, 0.5578, 0.3918], ["H", "4e", 0.3653, 0.6695, 0.3251], ["H", "4e", 0.3606, 0.6347, 0.7368], ["H", "4e", 0.417, 0.225, 0.1847], ["H", "4e", 0.4098, 0.5271, 0.7199]], "relaxed_in": "r²SCAN", "starting_structure": "a calculated one from the Materials Project"}, "ground_state": {"method": "r²SCAN", "program": "dft", "energy_above_hull_meV_per_atom": 8, "band_gap_eV": 1.74, "magnetic_order": "antiferromagnetic"}, "notes_on_the_results": {"notes": ["With 2% less and more volume (steps of 0.02 in ln V), and the shape and atoms relaxed, in the same magnetic order, the pressure changes by +0.42 and −0.37 GPa, which is a bulk modulus of 19.9 GPa. Each 1% of volume changes a by 0.46%, b by 0.33% and c by 0.28%, and the angles too.", "The r²SCAN gap changes by +46 meV when squeezed and by −44 meV when stretched, so dE/d ln V is −2.24 eV and dE/dP is 113.0 meV per GPa.", "The gap stays direct, so the least direct gap has nearly the same slope.", "The integral of the spin density's size, which is 0.33 μB per atom, changes by −0.06% when squeezed and by +0.05% when stretched, so d ln m/d ln V is 0.03.", "The remaining notes are on the crystal's structure and ground state.", "Without a U, the gap in r²SCAN of a compound with moments on an open d shell can be several times too narrow."]}, "run_times": {"this_property": ["r²SCAN relaxation in a fixed cell, 9 runs (60 atoms, 84 k-points, spin-polarised): from 1.7 min (3 steps) to 4.4 min (6 steps) on 16 vCPUs, summing to 28 min.", "r²SCAN single point with band energies, 3 runs (60 atoms, 84 k-points, bands at 28 k-points, spin-polarised): 70 s to 1.7 min each on 16 vCPUs, summing to 4.2 min.", "Together these used 8.6 vCPU-hours."]}}